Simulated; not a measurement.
{"formula": "CuFe2H2As2O10", "space_group": "P-1", "property": "magnetic ground state among collinear orders", "method": {"name": "r²SCAN+U (U = 2.5 eV on Fe)", "program": "dft", "known_error": "On oxides and halides with a U in our tests, it told rightly whether a magnet has a net moment or is an antiferromagnet in 158 of 184, missed measured ordered moments by 0.3 μB on average, and gave an order to 10 of 11 that really have none. Its competing phases and elements may have used any of our builds. Put on one zero, their energies agreed within 0.13 meV per atom in nine of ten, but about one magnetic run in fifty ended in another state."}, "notes": ["The moments are spins alone, and a site's is that within a sphere whose radius is about 0.4 of its atom's shortest bond.", "A label such as O2 counts that element's sites, in the structure's order.", "A crystal with this formula and space group has been made, but this one began from another, predicted structure, and needn't have the same arrangement of atoms.", "r²SCAN binds monovalent Cu in oxides too weakly against divalent Cu and the metal, by about 0.1 eV for each Cu atom in our test against measurement. So it makes Cu₂O unstable against CuO and Cu, though the real one is stable."], "caution": "Some of these results are doubtful; see the notes after them.", "structure": {"cell": {"a": 5.109, "b": 5.318, "c": 7.721, "alpha": 104.18, "beta": 105.67, "gamma": 101.29}, "sites": [["Cu", "1a", 0, 0, 0], ["Fe", "2i", 0.1853, 0.5988, 0.1929], ["H", "2i", 0.2408, 0.3517, 0.6312], ["As", "2i", 0.291, 0.7932, 0.6743], ["O", "2i", 0.0279, 0.7554, 0.7675], ["O", "2i", 0.1374, 0.3281, 0.9573], ["O", "2i", 0.1549, 0.7835, 0.4488], ["O", "2i", 0.4136, 0.5029, 0.6724], ["O", "2i", 0.4349, 0.9421, 0.1928]], "relaxed_in": "r²SCAN+U (U = 2.5 eV on Fe)", "starting_structure": "a calculated one from the Alexandria database"}, "values": {"magnetic_order": "antiferromagnetic", "kind_of_order_is_decided_in_this_method": true, "net_moment_μB_per_formula_unit": 0.0, "site_moments_μB": {"Cu": [0.63, -0.63], "Fe": [3.89, -3.89], "O2": [0.28, -0.28], "O3": [0.05, -0.05], "O5": [0.05, -0.05]}, "list_of_orders": [{"order": "the ground state's order (spins opposed in none of the Fe–Fe pairs at 2.88 Å, all of the Cu–Fe pairs at 2.98 Å, none at 5.04 Å and none of the Fe–Fe pairs at 5.25 Å)", "energy_meV_per_magnetic_atom": -19.0}, {"order": "spins opposed in none of the Fe–Fe pairs at 2.88 Å, all of the Cu–Fe pairs at 2.98 Å, none at 5.04 Å and all of the Fe–Fe pairs at 5.25 Å", "energy_meV_per_magnetic_atom": -18.1}, {"order": "spins opposed in none of the Fe–Fe pairs at 2.88 Å, all of the Cu–Fe pairs at 2.98 Å, all at 5.04 Å and all of the Fe–Fe pairs at 5.25 Å", "energy_meV_per_magnetic_atom": -17.6}, {"order": "Cu opposed to Fe (spins opposed in none of the Fe–Fe pairs at 2.88 Å, all of the Cu–Fe pairs at 2.98 Å, all at 5.04 Å and none of the Fe–Fe pairs at 5.25 Å)", "energy_meV_per_magnetic_atom": -15.6}, {"order": "spins opposed in all of the Fe–Fe pairs at 2.88 Å, none of the Cu–Fe pairs at 2.98 Å, all at 5.04 Å and none of the Fe–Fe pairs at 5.25 Å", "energy_meV_per_magnetic_atom": -5.6}, {"order": "parallel spins", "energy_meV_per_magnetic_atom": 0}]}, "ground_state": {"method": "r²SCAN+U", "program": "dft", "energy_above_hull_meV_per_atom": 84}, "notes_on_the_results": {"notes": ["By their coarse meshes of k-points, the list's energies can be several meV off.", "The crystal lies 84 meV per atom above another structure of this formula, one from our own calculations in space group P-1 too but with its atoms arranged differently.", "Spins are parallel out to 2.86 Å, and opposed in all of the Cu–Fe pairs at 3.00 Å and in all at 3.04 Å.", "This is the lowest state found from 25 collinear starts. The list's distances and energies, per Cu or Fe atom, are from rougher runs with fewer k-points, on the structure relaxed from parallel spins. With the two compared states relaxed and with the full k-points, this state lies 23 meV per Cu or Fe atom below parallel spins. The list leaves out further states, from −14.5 up.", "The crystal has moments on Cu, which has no U, and in our tests on such compounds the gap in r²SCAN+U was typically a third of HSE06's."]}}